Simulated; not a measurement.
{"series": "Core levels after adsorption of fluorinating gases on bare Ir(111)", "what_changes": "the gas", "about": "These values are gathered from the members' own records, and the series may have further members that aren't given here. A pair of members is compared in the methods that have both. The methods disagree on it if two put it in opposite orders, each by more than any stated margin, and it's otherwise too close to tell if one is within that margin. Signs are counted likewise. A percentage is null where the mean size is within the margin. Agreement between methods doesn't show that they're right.", "quantities": [{"quantity": "shift of the named atom's line from the free molecule's, in eV", "methods_and_checks": ["Plane-wave PAW DFT in VASP 6.6.1, as the difference of total energies with and without a core hole, corrected on a surface for the hole's periodic images. Each functional takes the same structure, which r²SCAN+rVV10 in our DFT code relaxed, mostly from a learned potential's proposal. Each element's binding energies are tied to one measured line, so the functionals' agreement on their size shows little, and it's their changes between members that test them. The runs have a frozen core, and on our test molecules r²SCAN's 2p shifts of Al, Si, P and S were on average 6 to 7% larger than all-electron PySCF's, by up to 0.6 eV, and some metals' were off by as large a share or more. A small shift whose initial- and final-state parts nearly cancel can be off by a larger one. A member with unlike atoms of an element gives the sort that its note names. Unless the quantity names an element, that atom can be of another element from one member to the next, as the one that binds comes first. Outside metals each face has its own zero, its vacuum level, so a change of binding energy between faces includes that of their potentials, and spectra wouldn't show it as it stands. Members can differ in their site and coverage, and their own records have the known errors."], "members": [{"member": "NF3", "note": "1s of N in NF3, bonded to 3 F, and to Ir of the surface; counted from free NF3's N bonded to 3 F; its sort is unchecked against measurements", "r²SCAN": -3.57, "RPBE": -3.77, "PBEsol": -3.56}, {"member": "SF4", "note": "2p3/2 of S in SF4, bonded to 4 F, and to Ir of the surface; counted from free SF4's S bonded to 4 F; its sort is unchecked against measurements", "r²SCAN": -3.43, "RPBE": -3.5, "PBEsol": -3.31}], "agreement": {"margin": 0.1, "all methods": {"on_each_member's_sign": {"agree": 2, "disagree": 0}, "on_each_pair's_order": {"agree": 1, "disagree": 0}}, "RPBE against r²SCAN": {"on_each_member's_sign": {"agree": 2, "disagree": 0}, "on_each_pair's_order": {"agree": 1, "disagree": 0}, "mean_difference": -0.135, "mean_absolute_difference_as_percent_of_the_mean_size": 3.9, "mean_absolute_difference_in_changes_between_members_as_percent_of_their_mean_size": 92.9}, "PBEsol against r²SCAN": {"on_each_member's_sign": {"agree": 2, "disagree": 0}, "on_each_pair's_order": {"agree": 1, "disagree": 0}, "mean_difference": 0.065, "mean_absolute_difference_as_percent_of_the_mean_size": 1.9, "mean_absolute_difference_in_changes_between_members_as_percent_of_their_mean_size": 78.6}}}, {"quantity": "F 1s binding energy from the Fermi level, in eV", "methods_and_checks": ["Plane-wave PAW DFT in VASP 6.6.1, as the difference of total energies with and without a core hole, corrected on a surface for the hole's periodic images. Each functional takes the same structure, which r²SCAN+rVV10 in our DFT code relaxed, mostly from a learned potential's proposal. Each element's binding energies are tied to one measured line, so the functionals' agreement on their size shows little, and it's their changes between members that test them. The runs have a frozen core, and on our test molecules r²SCAN's 2p shifts of Al, Si, P and S were on average 6 to 7% larger than all-electron PySCF's, by up to 0.6 eV, and some metals' were off by as large a share or more. A small shift whose initial- and final-state parts nearly cancel can be off by a larger one. A member with unlike atoms of an element gives the sort that its note names. Unless the quantity names an element, that atom can be of another element from one member to the next, as the one that binds comes first. Outside metals each face has its own zero, its vacuum level, so a change of binding energy between faces includes that of their potentials, and spectra wouldn't show it as it stands. Members can differ in their site and coverage, and their own records have the known errors."], "members": [{"member": "NF3", "note": "1s of F in NF3, bonded to N; its sort is unchecked against measurements", "r²SCAN": 685.7, "RPBE": 685.6, "PBEsol": 685.66}, {"member": "SF4", "note": "1s of F in SF4, bonded to S; the mean of 2 at 684.75 and 2 at 686.42 in r²SCAN; its sort is unchecked against measurements", "r²SCAN": 685.58, "RPBE": 685.44, "PBEsol": 685.48}], "agreement": {"margin": 0.1, "all methods": {"on_each_member's_sign": {"agree": 2, "disagree": 0}, "on_each_pair's_order": {"agree": 1, "disagree": 0}}, "RPBE against r²SCAN": {"on_each_member's_sign": {"agree": 2, "disagree": 0}, "on_each_pair's_order": {"agree": 1, "disagree": 0}, "mean_difference": -0.12, "mean_absolute_difference_as_percent_of_the_mean_size": 0.0, "mean_absolute_difference_in_changes_between_members_as_percent_of_their_mean_size": 33.3}, "PBEsol against r²SCAN": {"on_each_member's_sign": {"agree": 2, "disagree": 0}, "on_each_pair's_order": {"agree": 1, "disagree": 0}, "mean_difference": -0.07, "mean_absolute_difference_as_percent_of_the_mean_size": 0.0, "mean_absolute_difference_in_changes_between_members_as_percent_of_their_mean_size": 50.0}}}, {"quantity": "shift from the substrate's own line, of a surface atom that the species has changed, in eV", "methods_and_checks": ["Plane-wave PAW DFT in VASP 6.6.1, as the difference of total energies with and without a core hole, corrected on a surface for the hole's periodic images. Each functional takes the same structure, which r²SCAN+rVV10 in our DFT code relaxed, mostly from a learned potential's proposal. Each element's binding energies are tied to one measured line, so the functionals' agreement on their size shows little, and it's their changes between members that test them. The runs have a frozen core, and on our test molecules r²SCAN's 2p shifts of Al, Si, P and S were on average 6 to 7% larger than all-electron PySCF's, by up to 0.6 eV, and some metals' were off by as large a share or more. A small shift whose initial- and final-state parts nearly cancel can be off by a larger one. A member with unlike atoms of an element gives the sort that its note names. Unless the quantity names an element, that atom can be of another element from one member to the next, as the one that binds comes first. Outside metals each face has its own zero, its vacuum level, so a change of binding energy between faces includes that of their potentials, and spectra wouldn't show it as it stands. Members can differ in their site and coverage, and their own records have the known errors."], "members": [{"member": "NF3", "note": "4f7/2 of surface Ir bonded to 9 Ir, and to N of the species; its sort is unchecked against measurements", "r²SCAN": -0.02, "RPBE": -0.04, "PBEsol": -0.03}, {"member": "SF4", "note": "4f7/2 of surface Ir bonded to 9 Ir, and to S of the species; its sort is unchecked against measurements", "r²SCAN": 0.01, "RPBE": -0.03, "PBEsol": -0.03}], "agreement": {"margin": 0.1, "all methods": {"on_each_member's_sign": {"agree": 0, "disagree": 0, "too_close_to_tell": 2}, "on_each_pair's_order": {"agree": 0, "disagree": 0, "too_close_to_tell": 1}}, "RPBE against r²SCAN": {"on_each_member's_sign": {"agree": 0, "disagree": 0, "too_close_to_tell": 2}, "on_each_pair's_order": {"agree": 0, "disagree": 0, "too_close_to_tell": 1}, "mean_difference": -0.03, "mean_absolute_difference_as_percent_of_the_mean_size": null, "mean_absolute_difference_in_changes_between_members_as_percent_of_their_mean_size": null}, "PBEsol against r²SCAN": {"on_each_member's_sign": {"agree": 0, "disagree": 0, "too_close_to_tell": 2}, "on_each_pair's_order": {"agree": 0, "disagree": 0, "too_close_to_tell": 1}, "mean_difference": -0.025, "mean_absolute_difference_as_percent_of_the_mean_size": null, "mean_absolute_difference_in_changes_between_members_as_percent_of_their_mean_size": null}}}]}